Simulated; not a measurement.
{"series": "Adatoms on Al(111) with In in a quarter of its top layer", "what_changes": "the adatom", "about": "These values are gathered from the members' own records, and the series may have further members that aren't given here. A pair of members is compared in the methods that have both. The methods disagree on it if two put it in opposite orders, each by more than any stated margin, and it's otherwise too close to tell if one is within that margin. Signs are counted likewise. A percentage is null where the mean size is within the margin. Agreement between methods doesn't show that they're right.", "quantities": [{"quantity": "barrier for hopping, in the easiest direction, in eV", "methods_and_checks": ["Plane-wave PAW in the DFT code. Sites and paths were searched on a learned potential that was corrected to each member's first method, and were converged in every semilocal one, while any hybrid's values are single points. A barrier for hopping is the highest saddle on the lowest route that was found from the adatom's lowest site to a copy of it, less that site's energy. On flat faces, mostly of metals, r²SCAN+rVV10's barriers have a median error of 26% against 87 measurements, which misses our mark of 20%. No strained, capped, alloyed or partly covered metal was among them."], "members": [{"member": "Al", "r²SCAN+rVV10": 0.475, "PBEsol": 0.45, "RPBE": 0.498}, {"member": "Co", "note": "Its own record lists a doubt, and the adatom is only metastable on the surface. A rearranged structure has an adsorption energy of -5.19 eV in r²SCAN+rVV10.", "r²SCAN+rVV10": 0.696, "PBEsol": 0.751, "RPBE": 0.795}, {"member": "Mo", "note": "Its own record lists a doubt, and the adatom is only metastable on the surface. A rearranged structure has an adsorption energy of -5.65 eV in r²SCAN+rVV10.", "r²SCAN+rVV10": 0.726, "PBEsol": 0.687, "RPBE": 0.763}, {"member": "W", "note": "Its own record lists a doubt, and the adatom is only metastable on the surface. A rearranged structure has an adsorption energy of -7.62 eV in r²SCAN+rVV10.", "RPBE": 0.763}], "agreement": {"margin": 0.02, "all methods": {"on_each_member's_sign": {"agree": 3, "disagree": 0}, "on_each_pair's_order": {"agree": 2, "disagree": 1}}, "r²SCAN+rVV10 against RPBE": {"on_each_member's_sign": {"agree": 3, "disagree": 0}, "on_each_pair's_order": {"agree": 2, "disagree": 1}, "mean_difference": -0.053, "mean_absolute_difference_as_percent_of_the_mean_size": 7.7, "mean_absolute_difference_in_changes_between_members_as_percent_of_their_mean_size": 25.6}, "PBEsol against RPBE": {"on_each_member's_sign": {"agree": 3, "disagree": 0}, "on_each_pair's_order": {"agree": 3, "disagree": 0}, "mean_difference": -0.056, "mean_absolute_difference_as_percent_of_the_mean_size": 8.2, "mean_absolute_difference_in_changes_between_members_as_percent_of_their_mean_size": 10.8}}}, {"quantity": "barrier for exchange with a surface atom, in eV", "methods_and_checks": ["Plane-wave PAW in the DFT code. Sites and paths were searched on a learned potential that was corrected to each member's first method, and were converged in every semilocal one, while any hybrid's values are single points. In an exchange the adatom takes a surface atom's place, and that atom becomes the adatom. On flat faces, mostly of metals, r²SCAN+rVV10's barriers have a median error of 26% against 87 measurements, which misses our mark of 20%. No strained, capped, alloyed or partly covered metal was among them."], "members": [{"member": "Al", "r²SCAN+rVV10": 0.519, "PBEsol": 0.548, "RPBE": 0.528}, {"member": "Co", "note": "Its own record lists a doubt, and the adatom is only metastable on the surface. A rearranged structure has an adsorption energy of -5.19 eV in r²SCAN+rVV10.", "r²SCAN+rVV10": 0.602, "PBEsol": 0.357, "RPBE": 0.515}, {"member": "Cu", "note": "Its own record lists a doubt, and the adatom is only metastable on the surface. A rearranged structure has an adsorption energy of -4.08 eV in r²SCAN+rVV10.", "r²SCAN+rVV10": 0.392, "PBEsol": 0.368, "RPBE": 0.337}, {"member": "Mo", "note": "Its own record lists a doubt, and the adatom is only metastable on the surface. A rearranged structure has an adsorption energy of -5.65 eV in r²SCAN+rVV10.", "r²SCAN+rVV10": 0.732, "RPBE": 0.764}, {"member": "W", "note": "Its own record lists a doubt, and the adatom is only metastable on the surface. A rearranged structure has an adsorption energy of -7.62 eV in r²SCAN+rVV10.", "r²SCAN+rVV10": 0.717, "PBEsol": 0.673, "RPBE": 0.693}], "agreement": {"margin": 0.02, "all methods": {"on_each_member's_sign": {"agree": 5, "disagree": 0}, "on_each_pair's_order": {"agree": 7, "disagree": 1, "too_close_to_tell": 2}}, "RPBE against r²SCAN+rVV10": {"on_each_member's_sign": {"agree": 5, "disagree": 0}, "on_each_pair's_order": {"agree": 8, "disagree": 0, "too_close_to_tell": 2}, "mean_difference": -0.025, "mean_absolute_difference_as_percent_of_the_mean_size": 7.0, "mean_absolute_difference_in_changes_between_members_as_percent_of_their_mean_size": 34.4}, "PBEsol against r²SCAN+rVV10": {"on_each_member's_sign": {"agree": 4, "disagree": 0}, "on_each_pair's_order": {"agree": 4, "disagree": 1, "too_close_to_tell": 1}, "mean_difference": -0.071, "mean_absolute_difference_as_percent_of_the_mean_size": 15.3, "mean_absolute_difference_in_changes_between_members_as_percent_of_their_mean_size": 79.6}}}, {"quantity": "adsorption energy, in eV", "methods_and_checks": ["Plane-wave PAW in the DFT code. Sites and paths were searched on a learned potential that was corrected to each member's first method, and were converged in every semilocal one, while any hybrid's values are single points. An adsorption energy is from the clean slab and the free atom, and is negative where the atom binds. Against 26 measured adsorption energies of metal atoms, nearly all on metals, r²SCAN+rVV10's median error is 26% (0.53 eV; always guessing the measured median gives 15%), and it binds too strongly in 21. That misses our mark of 10%."], "members": [{"member": "Al", "r²SCAN+rVV10": -2.995, "PBEsol": -3.167, "RPBE": -2.628}, {"member": "Co", "note": "Its own record lists a doubt, and the adatom is only metastable on the surface. A rearranged structure has an adsorption energy of -5.19 eV in r²SCAN+rVV10.", "r²SCAN+rVV10": -3.641, "PBEsol": -4.832, "RPBE": -3.593}, {"member": "Cu", "note": "Its own record lists a doubt, and the adatom is only metastable on the surface. A rearranged structure has an adsorption energy of -4.08 eV in r²SCAN+rVV10.", "r²SCAN+rVV10": -3.382, "PBEsol": -3.387, "RPBE": -2.635}, {"member": "Mo", "note": "Its own record lists a doubt, and the adatom is only metastable on the surface. A rearranged structure has an adsorption energy of -5.65 eV in r²SCAN+rVV10.", "r²SCAN+rVV10": -3.509, "PBEsol": -4.61, "RPBE": -3.496}, {"member": "W", "note": "Its own record lists a doubt, and the adatom is only metastable on the surface. A rearranged structure has an adsorption energy of -7.62 eV in r²SCAN+rVV10.", "r²SCAN+rVV10": -4.716, "PBEsol": -5.666, "RPBE": -4.508}], "agreement": {"margin": 0.02, "all methods": {"on_each_member's_sign": {"agree": 5, "disagree": 0}, "on_each_pair's_order": {"agree": 9, "disagree": 0, "too_close_to_tell": 1}}, "PBEsol against r²SCAN+rVV10": {"on_each_member's_sign": {"agree": 5, "disagree": 0}, "on_each_pair's_order": {"agree": 10, "disagree": 0}, "mean_difference": -0.684, "mean_absolute_difference_as_percent_of_the_mean_size": 18.7, "mean_absolute_difference_in_changes_between_members_as_percent_of_their_mean_size": 89.2}, "RPBE against r²SCAN+rVV10": {"on_each_member's_sign": {"agree": 5, "disagree": 0}, "on_each_pair's_order": {"agree": 9, "disagree": 0, "too_close_to_tell": 1}, "mean_difference": 0.277, "mean_absolute_difference_as_percent_of_the_mean_size": 7.6, "mean_absolute_difference_in_changes_between_members_as_percent_of_their_mean_size": 48.3}}}]}